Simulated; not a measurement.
{"formula": "Ba2Ca2SbAsO", "space_group": "I4mm", "property": "phonon spectrum", "method": {"name": "harmonic phonons by finite displacements in r²SCAN+rVV10", "program": "The DFT code for the forces and phonopy 4.13 for the interpolation, with our own scripts for the force constants and sums", "known_error": "In our tests of r²SCAN on insulators without moments, the highest optical frequency at Γ, without any longitudinal shift, was typically 1.3% from the measured one (91 crystals) and the entropy at 298 K 1.2% (62), with nine in ten within about 6 and 4%, but one soft polar mode was 30% too low."}, "notes": ["The force constants are from frozen waves at 4 distinct wavevectors, on a superlattice that is at least 9 Å across.", "The LO–TO splitting is from Born charges and ε∞ found by perturbation theory with r²SCAN.", "The optical frequencies at Γ are without the shift of the longitudinal modes.", "On a superlattice under 10 Å across the displacements may be off by 5% or more, since it has few of the long waves on which they rest.", "The sums over the modes are given whether or not the crystal survives to each temperature, and leave out anharmonicity and thermal expansion.", "An instability between the calculated wavevectors could be missed, as could a weak one to a uniform strain.", "The Debye temperature is that of a Debye spectrum with the same mean frequency, and can lie far from the usual one, which rests on the sound waves.", "The dispersion's lines are in the reciprocal axes of the conventional cell, and run from Γ up to the wave that doubles the primitive cell. A point with * is interpolated, which is least sure for the lowest branches, and can make a real mode imaginary. At ζ = 0 the longitudinal modes have their shift for that direction. On a superlattice under 10 Å across, a low mode with * can be off by half or more, as one was in our test of HfVGe.", "Wavevectors q are in the reciprocal axes of the conventional cell.", "The values leave out spin–orbit coupling.", "The remaining notes are on the crystal's structure and ground state.", "Without spin–orbit coupling, a narrow gap in r²SCAN+rVV10 of a compound of Sb, Te, Hg or Tl can be too wide as well as too narrow.", "With spin–orbit coupling a gap in r²SCAN+rVV10 is usually too narrow, so it needn't be nearer the real one than the gap without."], "values": {"has_imaginary_modes": false, "highest_frequency_cm-1": 376, "optical_frequencies_at_gamma_cm-1": [64, 64, 76, 94, 94, 106, 116, 116, 134, 134, 134, 152, 168, 233, 233, 288, 288, 302], "highest_longitudinal_frequency_at_gamma_cm-1": 343, "frequencies_at_zone_boundary_cm-1": {"q = (0, 0, 1)": [31, 31, 53, 53, 65, 75, 98, 98, 109, 115, 115, 133, 133, 150, 152, 167, 234, 234, 289, 289, 339], "q = (1/2, 0, 1/2)": [53, 66, 76, 80, 85, 91, 100, 110, 111, 113, 121, 133, 162, 181, 182, 190, 193, 242, 255, 288, 376], "q = (1/2, 1/2, 0)": [64, 65, 68, 84, 84, 85, 98, 102, 116, 118, 119, 122, 123, 143, 172, 172, 244, 253, 303, 355, 356]}, "dispersion_cm-1": {"(ζ, 0, 0)": {"ζ = 0": [0, 0, 0, 64, 64, 76, 94, 102, 106, 116, 116, 134, 134, 152, 165, 168, 233, 234, 288, 302, 333], "ζ = 1/4*": [44, 50, 58, 70, 71, 84, 101, 102, 112, 112, 123, 129, 148, 158, 174, 177, 221, 237, 280, 288, 356], "ζ = 1/2*": [53, 66, 76, 79, 85, 91, 100, 110, 110, 113, 122, 133, 162, 181, 182, 190, 193, 242, 255, 288, 376], "ζ = 3/4*": [49, 57, 58, 65, 83, 86, 95, 103, 109, 111, 122, 131, 147, 160, 168, 174, 222, 237, 288, 289, 347], "ζ = 1": [31, 31, 53, 53, 65, 75, 98, 98, 109, 115, 115, 133, 133, 150, 152, 167, 234, 234, 289, 289, 339]}, "(ζ, ζ, 0)": {"ζ = 0": [0, 0, 0, 64, 64, 76, 94, 102, 106, 116, 116, 134, 134, 152, 165, 168, 233, 234, 288, 302, 333], "ζ = 1/8*": [31, 31, 56, 60, 68, 82, 97, 100, 113, 116, 125, 128, 134, 156, 170, 174, 221, 241, 290, 297, 340], "ζ = 1/4*": [54, 55, 60, 76, 83, 89, 102, 107, 110, 116, 119, 128, 132, 164, 175, 190, 208, 260, 268, 320, 352], "ζ = 3/8*": [61, 65, 68, 82, 82, 92, 104, 104, 115, 117, 118, 123, 125, 156, 170, 174, 241, 248, 290, 345, 356], "ζ = 1/2": [64, 65, 68, 84, 84, 85, 98, 102, 116, 118, 119, 122, 123, 143, 172, 172, 244, 253, 303, 355, 356]}, "(0, 0, ζ)": {"ζ = 0": [0, 0, 0, 64, 64, 88, 94, 94, 116, 116, 123, 134, 134, 149, 152, 168, 233, 233, 288, 288, 343], "ζ = 1/4*": [11, 11, 20, 63, 63, 88, 95, 95, 116, 116, 121, 134, 134, 149, 152, 168, 233, 233, 288, 288, 342], "ζ = 1/2*": [20, 20, 39, 59, 59, 86, 96, 96, 116, 116, 116, 134, 134, 150, 152, 168, 233, 233, 288, 288, 341], "ζ = 3/4*": [28, 28, 55, 55, 55, 81, 98, 98, 111, 115, 115, 133, 133, 150, 152, 167, 234, 234, 289, 289, 339], "ζ = 1": [31, 31, 53, 53, 65, 75, 98, 98, 109, 115, 115, 133, 133, 150, 152, 167, 234, 234, 289, 289, 339]}}, "density_of_states": {"bin_width_cm-1": 20, "percent_of_modes": [0, 1, 7, 11, 12, 20, 10, 3, 10, 4, 2, 2, 5, 2, 4, 2, 2, 3, 2]}, "mean_frequency_cm-1": 151, "mean_frequency_by_element_cm-1": {"Ba": 84, "Ca": 186, "Sb": 103, "As": 117, "O": 294}, "debye_temperature_of_the_mean_frequency_K": 289, "widest_gap_cm-1": 0, "zero_point_energy_meV_per_atom": 28.0, "vibrational_free_energy_meV_per_atom": {"50 K": 27, "100 K": 22, "200 K": 0, "298 K": -34, "600 K": -180, "1000 K": -434}, "vibrational_entropy_J_per_K_mol_atoms": {"50 K": 5.0, "100 K": 14.3, "200 K": 28.2, "298 K": 37.4, "600 K": 54.3, "1000 K": 66.9}, "isochoric_heat_capacity_J_per_K_mol_atoms": {"50 K": 9.5, "100 K": 17.2, "200 K": 22.2, "298 K": 23.6, "600 K": 24.6, "1000 K": 24.8}, "isochoric_specific_heat_at_298_K_J_per_g_K": 0.291, "mean_on_site_force_constant_N_per_m": {"Ba": 66, "Ca": 90, "Sb": 83, "As": 64, "O": 85}, "rms_displacement_along_one_axis_at_298_K_Å": {"Ba": 0.104, "Ca": 0.095, "Sb": 0.09, "As": 0.096, "O": 0.098}, "rms_displacement_along_one_axis_at_0_K_Å": {"Ba": 0.041, "Ca": 0.051, "Sb": 0.039, "As": 0.045, "O": 0.063}, "rms_displacement_by_axis_at_298_K_Å": {"Ba": {"c": 0.109, "perpendicular to c": 0.101}, "Ca": {"c": 0.102, "perpendicular to c": 0.091}, "Sb": {"c": 0.092, "perpendicular to c": 0.089}, "As": {"c": 0.098, "perpendicular to c": 0.096}, "O": {"c": 0.117, "perpendicular to c": 0.087}}}, "structure": {"cell": {"a": 4.783, "c": 17.33}, "sites": [["Ba", "2a", 0, 0, 0], ["Ba", "2a", 0, 0, 0.3365], ["Ca", "4b", 0, 0.5, 0.1602], ["Sb", "2a", 0, 0, 0.7908], ["As", "2a", 0, 0, 0.5398], ["O", "2a", 0, 0, 0.1581]], "relaxed_in": "r²SCAN+rVV10", "starting_structure": "a calculated one from the Open Quantum Materials Database"}, "ground_state": {"method": "r²SCAN+rVV10", "program": "dft", "energy_above_hull_meV_per_atom": 8, "magnetic_order": "none"}, "notes_on_the_results": {"notes": ["The zone's boundary is listed only where a wave doubles the cell. The softest mode there has 40% of its kinetic energy on Ba, 26% on Sb, 16% on Ca and 14% on As, and moves the atoms mostly perpendicular to c.", "The spectrum has no gap wider than 6 cm⁻¹."]}, "run_times": {"this_property": ["r²SCAN+rVV10 single point (7 atoms, 288 k-points): 20 s on 4 vCPUs (AMD EPYC).", "r²SCAN+rVV10 single point, 39 runs: from 10 s (7 atoms, 288 k-points) to 36 s (14 atoms, 144 k-points) on 16 vCPUs, summing to 15 min.", "r²SCAN DFPT permittivity and Born charges with their ground state (7 atoms, 243 k-points, further k-points of its own for the field's response): 41 s on 16 vCPUs (AMD EPYC).", "phonopy, phonon spectrum and thermal properties from given force constants (7 atoms): 2 s on 4 vCPUs (AMD EPYC).", "phonopy, phonon density of states from given force constants (7 atoms): 2 s on 4 vCPUs (AMD EPYC).", "phonopy, phonon dispersion from given force constants (7 atoms): 2 s on 4 vCPUs (AMD EPYC).", "Together these used 4.1 vCPU-hours."]}}